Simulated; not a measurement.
{"material": "amorphous SiO₂/largely crystalline HfO₂ with an oxide layer of Th", "family": "dipole layers between amorphous silica and largely crystalline hafnia", "design": {"dopant": "Th", "codopant": null, "share": 50}, "added_cations_1e14_per_cm2": {"Th": 7.26}, "method": "Learned potentials made this structure. NEP89 quenched the two films, and PET-MAD relaxed them, and then, with every mass set to 25 u, melted the middle of the stack at 5000 K, held it at 3200 K for 4.5 ps, cooled it to 1400 K in 9 ps and then to 100 K, and relaxed it. r²SCAN at 500 eV (PAW, Γ point, dipole correction) then relaxed it for up to 12 steps, towards 0.12 eV/Å. Atoms tagged 0 stayed where the potentials put them, and those tagged 2 moved as one body. The undoped stacks' and crystalline oxides' values were calculated beforehand in the DFT code, with the same PAW files. A threshold shift is the vacuum step of a blank, which is the same stack with a layer of HfO₂, less this stack's.", "check_against_measurements": "This method missed its check: for six elements, differences between mean shifts were 0.32 V off, where 0.25 was allowed and predicting no change gives 0.44. That supports a large change's direction, and not its size. The other quantities are unchecked. No measured shift was compared for Th.", "limits": "There is no silicon channel, gate metal or fixed charge, and the layer was put at the interface by hand. The potentials have no explicit long-range electrostatics. PET-MAD's energies favour large dipoles more than r²SCAN's do, so it probably exaggerates differences between layers. The slab's free faces can set its gap. The melt's height is fixed by an assumed volume for each oxide, which the added thickness mostly repeats.", "note": "This is one small glass. Its step scatters from glass to glass by 0.6 to 1.2 V, depending on the layer, so only the mean of many is a prediction. A state's shares are as the DFT code divides it among the atoms, and another division would give other shares.", "zero_of_the_shifts": "The blank only adds HfO₂ to HfO₂, which should shift nothing, yet its vacuum step lies 0.26 ± 0.05 V from that of the stack with no layer, for an unknown cause. So the zero of these shifts is unsure by about that much, and those from the blank were mostly more negative than the measured ones.", "threshold_shift_of_all_cells_V": {"mean": -0.469, "standard_error": 0.066, "cells": 127, "mean_from_the_stack_with_no_layer": -0.197}, "r2SCAN": {"vacuum_step_hafnia_less_silica_eV": -1.584, "slab_gap_eV": 4.09, "highest_filled_state_shares": {"O": 0.95, "Si": 0.01, "Hf": 0.02, "Th": 0.02}, "lowest_empty_state_shares": {"O": 0.4, "Si": 0.0, "Hf": 0.55, "Th": 0.05}, "threshold_shift_V": 0.609, "largest_force_left_eV_per_angstrom": 0.101, "dopants": {"Th": {"effective_coordination_number": 5.49, "oxygen_bond_angstrom": 2.334, "share_of_its_oxygens_on_Si": 0.43, "share_of_its_oxygens_on_Hf": 0.64}}, "Si_O_Si_bridges": 39, "oxygens_on_one_Si": 18, "O_O_bonds": 0}, "structure_from_the_learned_potentials": {"cell_angstrom": [10.5, 10.5, 30.0], "elements": "O O O O O O Si O Si Si Si O O O O O Si Si Si O O O O O O Si Si Si O O O Si O O O O Si O O O O Si O O O O Si Si O O Si Si O O Si O O O O O Si Si Si Si O O O Si O O O Si O O Hf O O Hf O Hf O O O Hf O Hf O O O O Hf O Hf Hf Hf Hf O O O O O O Hf O O O Hf O Hf O O O O Hf O O Hf Hf O O O Hf O O Hf O Hf O O O Hf Hf O O O Hf Hf O O O O Hf O O O O O O Th O O Th O Th O O O Th O Th Th Th O O O Th O O", "tags": "101110011011010001010010011000100001011110010000100011110011111001010101211122122221221112212111211211222111121122221212211221122111221221112221111111111111111111111111", "positions_angstrom": [[4.902, 5.03, 13.443], [5.072, 6.774, 6.612], [3.304, 6.338, 10.851], [8.405, 7.369, 13.62], [9.29, 1.701, 12.764], [7.881, 7.636, 6.274], [1.552, 8.604, 6.617], [7.089, 9.596, 13.071], [3.929, 5.115, 9.966], [4.148, 9.952, 6.449], [8.088, 5.744, 13.808], [5.708, 9.804, 10.428], [2.979, 3.093, 6.519], [6.001, 0.998, 14.273], [3.766, 5.393, 8.341], [9.77, 1.144, 8.706], [4.413, 2.364, 6.75], [6.191, 9.884, 14.493], [8.202, 1.289, 9.11], [3.232, 3.704, 10.296], [1.189, 4.68, 8.101], [5.832, 3.13, 6.442], [0.979, 0.204, 12.708], [2.469, 7.542, 7.481], [9.342, 5.638, 5.553], [1.781, 6.722, 11.238], [0.011, 1.142, 13.655], [9.357, 4.074, 6.0], [6.7, 7.83, 8.466], [0.802, 9.751, 7.48], [1.033, 6.794, 9.825], [0.252, 5.694, 8.962], [4.373, 0.968, 5.902], [9.897, 6.681, 7.961], [2.63, 5.498, 6.018], [7.55, 8.04, 10.981], [3.447, 0.871, 8.903], [9.634, 9.022, 12.204], [0.652, 9.932, 10.135], [5.405, 4.958, 10.681], [1.048, 5.675, 12.23], [7.42, 2.819, 6.722], [1.883, 1.278, 8.72], [3.905, 2.306, 12.559], [0.444, 3.66, 5.912], [4.423, 2.023, 8.339], [1.805, 4.212, 6.644], [0.62, 0.262, 8.72], [10.364, 10.395, 20.233], [3.784, 10.035, 8.042], [9.432, 7.019, 6.421], [6.34, 7.835, 6.888], [1.565, 8.208, 11.923], [9.854, 4.784, 9.934], [6.912, 8.941, 9.735], [2.891, 6.815, 13.896], [8.34, 2.939, 5.314], [7.462, 1.465, 7.655], [7.631, 5.402, 15.335], [3.594, 1.05, 10.53], [2.912, 2.449, 11.298], [8.126, 8.492, 12.419], [3.946, 5.771, 14.527], [3.541, 6.37, 7.067], [8.438, 3.956, 7.398], [7.73, 2.113, 10.381], [2.795, 9.296, 5.744], [5.891, 4.638, 12.196], [5.598, 9.187, 6.324], [7.946, 10.135, 9.356], [0.24, 7.899, 5.878], [0.601, 9.519, 11.687], [7.823, 3.067, 22.668], [1.363, 0.615, 18.351], [3.322, 8.363, 15.431], [8.629, 1.467, 20.797], [7.822, 10.068, 22.668], [3.984, 1.313, 23.165], [8.592, 3.005, 18.679], [1.319, 6.562, 24.26], [7.866, 1.315, 24.625], [10.351, 6.564, 22.866], [10.35, 3.064, 22.868], [8.952, 3.971, 16.793], [2.614, 4.813, 24.636], [1.319, 3.062, 24.261], [8.892, 5.629, 17.876], [3.028, 2.108, 16.195], [7.432, 2.649, 16.392], [7.866, 4.814, 24.623], [6.574, 3.062, 24.255], [3.696, 8.234, 21.009], [9.236, 4.813, 23.152], [7.857, 3.392, 20.571], [1.517, 3.334, 15.742], [4.862, 4.02, 19.298], [0.173, 1.313, 24.681], [6.67, 8.232, 20.953], [1.841, 7.017, 16.343], [5.427, 1.312, 24.686], [5.312, 1.217, 17.178], [3.694, 10.293, 19.516], [1.32, 10.062, 24.261], [0.172, 4.814, 24.682], [2.573, 6.566, 22.679], [0.214, 4.987, 15.969], [0.377, 6.517, 17.607], [6.947, 9.253, 15.766], [3.364, 1.018, 17.928], [10.349, 10.062, 22.869], [5.409, 7.703, 18.223], [3.418, 2.709, 19.027], [5.097, 10.062, 22.873], [6.573, 6.561, 24.254], [2.614, 1.316, 24.637], [5.426, 8.311, 24.686], [5.187, 8.853, 19.772], [9.236, 1.313, 23.153], [6.541, 10.37, 19.388], [2.571, 3.067, 22.677], [7.824, 6.566, 22.668], [7.902, 6.71, 20.498], [9.733, 7.73, 16.203], [2.614, 8.315, 24.634], [3.986, 8.312, 23.163], [9.328, 8.15, 21.088], [8.356, 9.775, 20.21], [5.426, 4.812, 24.686], [7.866, 8.314, 24.622], [7.209, 5.53, 12.479], [10.245, 1.632, 19.083], [7.078, 1.443, 18.125], [0.172, 8.311, 24.683], [5.097, 3.062, 22.873], [0.693, 2.825, 20.266], [6.573, 10.061, 24.255], [9.237, 8.312, 23.152], [6.662, 5.076, 20.122], [6.196, 2.548, 19.662], [9.176, 4.933, 21.017], [5.098, 6.562, 22.871], [3.984, 4.812, 23.164], [2.571, 10.069, 22.678], [5.249, 4.203, 17.353], [9.476, 4.97, 13.585], [3.791, 4.771, 20.909], [10.069, 0.407, 15.015], [8.135, 7.998, 18.861], [9.896, 3.581, 11.716], [0.074, 2.686, 17.094], [1.403, 5.393, 18.875], [0.585, 6.853, 14.269], [6.396, 3.145, 12.505], [1.76, 9.325, 20.288], [4.757, 6.724, 15.57], [1.317, 2.552, 11.428], [4.71, 9.278, 14.319], [0.428, 9.696, 16.6], [3.157, 4.496, 15.185], [1.546, 4.656, 20.831], [5.208, 2.898, 15.557], [7.154, 7.336, 16.903], [8.8, 0.289, 18.201], [0.824, 2.516, 14.137], [0.788, 8.243, 18.586], [5.854, 1.122, 11.809], [1.468, 8.886, 14.701], [2.909, 9.737, 16.802]]}, "structure_after_r2SCAN": {"cell_angstrom": [10.5, 10.5, 30.0], "elements": "O O O O O O Si O Si Si Si O O O O O Si Si Si O O O O O O Si Si Si O O O Si O O O O Si O O O O Si O O O O Si Si O O Si Si O O Si O O O O O Si Si Si Si O O O Si O O O Si O O Hf O O Hf O Hf O O O Hf O Hf O O O O Hf O Hf Hf Hf Hf O O O O O O Hf O O O Hf O Hf O O O O Hf O O Hf Hf O O O Hf O O Hf O Hf O O O Hf Hf O O O Hf Hf O O O O Hf O O O O O O Th O O Th O Th O O O Th O Th Th Th O O O Th O O", "tags": "101110011011010001010010011000100001011110010000100011110011111001010101211122122221221112212111211211222111121122221212211221122111221221112221111111111111111111111111", "positions_angstrom": [[4.998, 4.98, 13.304], [5.072, 6.774, 6.612], [3.456, 6.31, 10.809], [8.291, 7.324, 13.583], [9.332, 1.58, 12.612], [7.881, 7.636, 6.274], [1.552, 8.604, 6.617], [7.236, 9.609, 12.963], [3.991, 5.052, 9.928], [4.148, 9.952, 6.449], [8.124, 5.68, 13.644], [5.66, 9.698, 10.416], [2.979, 3.093, 6.519], [6.035, 0.933, 14.097], [3.766, 5.393, 8.341], [9.77, 1.144, 8.706], [4.413, 2.364, 6.75], [6.285, 9.843, 14.353], [8.202, 1.289, 9.11], [3.222, 3.684, 10.259], [1.189, 4.68, 8.101], [5.832, 3.13, 6.442], [1.049, 0.127, 12.64], [2.469, 7.542, 7.481], [9.342, 5.638, 5.553], [1.921, 6.679, 11.156], [0.043, 1.066, 13.543], [9.357, 4.074, 6.0], [6.7, 7.83, 8.466], [0.802, 9.751, 7.48], [1.135, 6.759, 9.764], [0.252, 5.694, 8.962], [4.373, 0.968, 5.902], [9.897, 6.681, 7.961], [2.63, 5.498, 6.018], [7.627, 8.009, 10.919], [3.447, 0.871, 8.903], [9.769, 8.807, 12.197], [0.634, 9.89, 10.101], [5.483, 4.768, 10.566], [1.182, 5.599, 12.107], [7.42, 2.819, 6.722], [1.883, 1.278, 8.72], [3.984, 2.341, 12.516], [0.444, 3.66, 5.912], [4.423, 2.023, 8.339], [1.805, 4.212, 6.644], [0.62, 0.262, 8.72], [10.468, 10.132, 19.828], [3.784, 10.035, 8.042], [9.432, 7.019, 6.421], [6.34, 7.835, 6.888], [1.712, 8.171, 11.816], [9.83, 4.811, 9.918], [6.902, 8.914, 9.734], [3.001, 6.773, 13.684], [8.34, 2.939, 5.314], [7.462, 1.465, 7.655], [7.672, 5.259, 15.143], [3.628, 1.03, 10.518], [2.956, 2.431, 11.281], [8.203, 8.437, 12.356], [4.014, 5.723, 14.359], [3.541, 6.37, 7.067], [8.438, 3.956, 7.398], [7.731, 2.166, 10.341], [2.795, 9.296, 5.744], [5.988, 4.538, 12.09], [5.598, 9.187, 6.324], [7.902, 10.168, 9.414], [0.24, 7.899, 5.878], [0.687, 9.43, 11.637], [8.07, 2.872, 22.346], [1.498, 0.503, 18.04], [3.44, 8.292, 15.248], [8.818, 1.287, 20.492], [8.069, 9.873, 22.346], [4.231, 1.118, 22.843], [8.721, 2.828, 18.416], [1.566, 6.367, 23.938], [8.113, 1.12, 24.303], [10.598, 6.369, 22.544], [10.597, 2.869, 22.546], [9.047, 3.854, 16.587], [2.86, 4.618, 24.314], [1.566, 2.867, 23.939], [8.957, 5.503, 17.704], [3.125, 2.051, 15.983], [7.553, 2.546, 16.122], [8.113, 4.62, 24.301], [6.82, 2.867, 23.933], [3.883, 8.076, 20.695], [9.483, 4.618, 22.831], [7.988, 3.2, 20.289], [1.604, 3.27, 15.581], [5.127, 3.917, 18.983], [0.42, 1.118, 24.359], [6.877, 8.035, 20.601], [1.956, 6.883, 16.133], [5.674, 1.117, 24.364], [5.403, 1.152, 16.916], [3.874, 10.244, 19.308], [1.566, 9.867, 23.939], [0.419, 4.619, 24.36], [2.82, 6.371, 22.357], [0.259, 4.898, 15.74], [0.508, 6.369, 17.415], [7.039, 9.32, 15.666], [3.493, 0.932, 17.689], [10.596, 9.868, 22.548], [5.605, 7.581, 17.956], [3.475, 2.727, 18.821], [5.344, 9.868, 22.551], [6.82, 6.367, 23.932], [2.861, 1.121, 24.315], [5.673, 8.117, 24.364], [5.364, 8.725, 19.492], [9.483, 1.118, 22.831], [6.72, 10.216, 19.085], [2.818, 2.872, 22.356], [8.071, 6.372, 22.346], [8.149, 6.506, 20.15], [9.823, 7.609, 16.005], [2.861, 8.12, 24.313], [4.233, 8.118, 22.841], [9.53, 7.937, 20.788], [8.508, 9.563, 19.909], [5.673, 4.618, 24.364], [8.112, 8.119, 24.3], [7.3, 5.456, 12.279], [10.345, 1.459, 18.805], [7.217, 1.254, 17.77], [0.419, 8.117, 24.361], [5.344, 2.868, 22.551], [1.002, 2.227, 20.145], [6.82, 9.867, 23.933], [9.484, 8.118, 22.83], [6.84, 4.907, 19.823], [6.34, 2.372, 19.332], [9.346, 4.698, 20.688], [5.345, 6.367, 22.549], [4.231, 4.617, 22.842], [2.818, 9.874, 22.357], [5.378, 4.154, 17.055], [9.547, 4.995, 13.396], [4.109, 4.605, 20.637], [10.103, 0.312, 14.883], [8.381, 7.881, 18.554], [9.953, 3.515, 11.639], [0.191, 2.592, 16.903], [1.417, 4.988, 18.455], [0.697, 6.753, 14.098], [6.498, 3.089, 12.563], [1.941, 9.224, 20.07], [4.842, 6.664, 15.385], [1.366, 2.464, 11.37], [4.847, 9.174, 14.123], [0.511, 9.572, 16.441], [3.202, 4.454, 14.977], [1.959, 4.082, 20.318], [5.303, 2.847, 15.252], [7.349, 7.271, 16.619], [8.965, 0.142, 17.831], [0.82, 2.468, 14.001], [1.046, 8.034, 18.399], [5.935, 1.088, 11.702], [1.57, 8.813, 14.57], [3.124, 9.643, 16.637]]}, "run_times": ["melt and quench of 2 cells with the learned potential PET-MAD, 64 runs (168 atoms): 2,776 to 5,001 s each on 4 vCPUs (AMD EPYC, Intel Xeon).", "r²SCAN relaxation, 127 runs (168 atoms): 162 to 802 s each on 16 vCPUs (AMD EPYC, Intel Xeon).", "HSE06 single point, 4 runs (168 atoms): 509 to 933 s each on 16 vCPUs (AMD EPYC, Intel Xeon)."]}